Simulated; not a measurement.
{"formula": "Ca5Ir3O12", "space_group": "P-62m", "property": "band gap", "method": {"name": "HSE06, without phonons or spin–orbit coupling", "program": "dft", "known_error": "In our tests HSE06 left no gap in two magnets that are measured to have one of about 1 eV or more."}, "notes": ["The calculation keeps the crystal's symmetry, so it could miss a gap that needs orbitals or charges to order, or atoms to pair.", "Spin–orbit coupling, which is left out, can open a gap in a partly filled 4d or 5d shell.", "An atomic sphere holds only a third to three quarters of a 4d or 5d ion's spin.", "The remaining notes are on the crystal's structure and ground state.", "Without a U, r²SCAN can turn an insulating oxide or halide with moments into a metal.", "The magnetic orders were compared without spin–orbit coupling, which is strong on Ir, and can change which is lowest.", "r²SCAN can give a metal moments that are too large, or that the real one lacks, and can choose the wrong order."], "caution": "The crystal's structure or ground state is in some doubt; see the notes after the results.", "structure": {"cell": {"a": 9.393, "c": 3.205}, "sites": [["Ca", "2c", "1/3", "2/3", 0], ["Ca", "3f", 0.285, 0, 0], ["Ir", "3g", 0.6683, 0, 0.5], ["O", "3f", 0.538, 0, 0], ["O", "3f", 0.8017, 0, 0], ["O", "6k", 0.2058, 0.4452, 0.5]], "relaxed_in": "r²SCAN", "starting_structure": "a calculated one from the Open Quantum Materials Database"}, "values": {"band_gap_eV": 0.0, "sizes_of_the_largest_moments_within_atomic_spheres_μB": {"Ir": 0.79, "O": 0.16}}, "ground_state": {"method": "r²SCAN", "program": "dft", "energy_above_hull_meV_per_atom": 0, "band_gap_eV": 0.0, "band_gap_with_spin_orbit_eV": 0.0, "magnetic_order": "ferrimagnetic", "kind_of_order_is_decided_in_this_method": false}, "notes_on_the_results": {"notes": ["Neither spin has a gap at the Fermi level in HSE06.", "The remaining notes are on the crystal's structure and ground state.", "The magnetic order is undecided, since the lowest states are too close to rank with confidence.", "Spin–orbit coupling takes the ground state's density of states at the Fermi level from 0.15 to 0.20 per eV per atom."]}, "run_times": {"this_property": ["HSE06 single point with band energies, 2 runs (20 atoms, 81 k-points, bands at 8 k-points, spin-polarised): 8.5 to 19 min each on 16 vCPUs (AMD EPYC).", "PBEsol+U single point, 4 runs (20 atoms, 20 k-points, spin-polarised): 11 to 24 s each on 4 vCPUs (AMD EPYC), summing to 79 s.", "PBEsol+U search for the lowest filling of the orbitals (20 atoms, 20 k-points, spin-polarised, light settings): 53 s on 4 vCPUs (AMD EPYC).", "Together these used 7.4 vCPU-hours."]}}